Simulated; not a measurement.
{"formula": "Rb3Hg2MnCl9", "space_group": "P-3m1", "property": "Bader charges", "method": {"name": "r²SCAN+U+rVV10 (U = 1.7 eV on Mn), with Bader's analysis of the density", "program": "our DFT code", "known_error": "In our tests on over 100 crystals, our DFT code's and VASP's mean charges of an element differed by 0.01 e in the median, and by about 0.3 e at most, in perchlorates, where our DFT code's match a calculation with all the electrons."}, "notes": ["Sites are numbered by element in the order of the structure's list, and are given only where an element's atoms differ by 0.05 e or more.", "A Bader charge is not an oxidation state: in a salt it's usually smaller, and in an alloy it also counts how the atoms share the space.", "Our own script averages the atoms' charges, and gives any maximum of the density on a bond between two like atoms of a non-metal or metalloid to those atoms.", "The values leave out spin–orbit coupling.", "The remaining notes are on the crystal's structure and ground state.", "A non-collinear magnetic order, of which none was calculated, may be lower.", "In our tests on five chlorides and bromides, the gap in r²SCAN with a U was up to 1.5 eV too narrow.", "r²SCAN+U+rVV10 can choose the wrong magnetic order, or give one to a crystal that really has none."], "values": {"mean_charges_e": {"Rb": 0.89, "Hg": 0.97, "Mn": 1.47, "Cl": -0.68}, "charges_of_unlike_sites_e": {"Cl1": -0.62, "Cl2": -0.7}, "mean_basin_volumes_Å3": {"Rb": 29.6, "Hg": 18.7, "Mn": 10.8, "Cl": 30.9}}, "structure": {"cell": {"a": 7.313, "c": 8.964}, "sites": [["Rb", "1a", 0, 0, 0], ["Rb", "2d", "1/3", "2/3", 0.3319], ["Hg", "2d", "1/3", "2/3", 0.8262], ["Mn", "1b", 0, 0, 0.5], ["Cl", "3e", 0.5, 0, 0], ["Cl", "6i", 0.1618, 0.8382, 0.6603]], "relaxed_in": "r²SCAN+U+rVV10 (U = 1.7 eV on Mn)", "starting_structure": "a calculated one from the Alexandria database"}, "ground_state": {"method": "r²SCAN+U+rVV10", "program": "our DFT code", "energy_above_hull_meV_per_atom": 31, "magnetic_order": "antiferromagnetic"}, "run_times": {"this_property": ["Our DFT code, r²SCAN+U+rVV10 single point with Bader charges (30 atoms, 72 k-points, spin-polarised): 55 s on 16 vCPUs (AMD EPYC)."]}}